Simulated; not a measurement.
{"formula": "RbBiCr4O14", "space_group": "P2_1/c", "property": "point defect", "of": {"defect": "O vacancy", "site": ["O", "4e", 0.126, 0.2217, 0.8736]}, "method": {"name": "r²SCAN supercell at one k-point, searched from several starting structures in PBEsol, corrected for its size, and set against HSE06's band edges", "program": "VASP 6.6.1, with our DFT code for the band edges and the permittivity, and pydefect 0.10.1 for the correction", "known_error": "Seven anion vacancies' levels were 0.6 eV from measured ones on average; formation energies were 0.5 eV off for Schottky and Frenkel pairs, nearly all in halides, and a like calculation of neutral oxygen vacancies was 0.8 eV off."}, "notes": ["In such a compound of Bi and Cr, HSE06's gap may be too wide as well as too narrow, and the levels' depths err with it. The edges' error also passes into the formation energies of charged states, and of those with a shallow or localised carrier."], "caution": "Some of these results are doubtful; see the notes after them.", "structure": {"cell": {"a": 8.88, "b": 17.04, "c": 8.3, "beta": 91.71}, "sites": [["Rb", "4e", -0.0029, 0.1234, 0.2639], ["Bi", "4e", 0.4913, 0.1245, 0.2911], ["Cr", "4e", 0.2341, 0.0518, 0.6315], ["Cr", "4e", 0.2695, 0.7033, 0.8377], ["Cr", "4e", 0.2846, 0.1845, 0.9159], ["Cr", "4e", 0.2984, 0.5589, 0.5871], ["O", "4e", 0.0566, 0.0476, 0.6387], ["O", "4e", 0.1267, 0.7066, 0.9466], ["O", "4e", 0.126, 0.2217, 0.8736], ["O", "4e", 0.1637, 0.5176, 0.4907], ["O", "4e", 0.2243, 0.6444, 0.6706], ["O", "4e", 0.2794, 0.1, 0.4705], ["O", "4e", 0.3035, 0.5369, 0.1335], ["O", "4e", 0.2933, 0.1607, 0.1086], ["O", "4e", 0.308, 0.7071, 0.2755], ["O", "4e", 0.3096, 0.1007, 0.7994], ["O", "4e", 0.3663, 0.5016, 0.7269], ["O", "4e", 0.4099, 0.6643, 0.9348], ["O", "4e", 0.4172, 0.2449, 0.8711], ["O", "4e", 0.4299, 0.5839, 0.4642]], "relaxed_in": "r²SCAN", "starting_structure": "a measured one from the Crystallography Open Database"}, "values": {"host_band_gap_eV": 3.42, "stable_charges": [2, 1, 0], "further_charges_may_be_stable": true, "transition_levels": [{"charges": "+2/+1", "above_valence_band_eV": 1.72, "below_conduction_band_eV": 1.71}, {"charges": "+1/0", "above_valence_band_eV": null, "below_conduction_band_eV": null}], "formation_energy_with_fermi_level_at_valence_band_top_eV": {"+2": -2.48, "+1": -0.76, "0": null}, "formation_energy_with_fermi_level_in_mid_gap_eV": 0.95, "growth_for_these_energies": {"chemical_potentials_from_elements_at_0_K_eV": {"O": -0.01}, "in_equilibrium_with": ["solid Bi₂Cr₄O₁₅", "solid RbCr₃O₈ from the Materials Project", "solid RbBiCr₂O₈ from the Materials Project"]}, "unpaired_electrons": {"+2": 0, "+1": 1}, "capture_of_a_carrier": {"charge_before": 1, "captures": "hole", "zero_phonon_line_eV": 1.72, "relaxation_energy_eV": 0.69, "mean_phonon_energy_meV": 79, "huang_rhys_factor": null, "classical_barrier_to_nonradiative_capture_eV": 0.38, "emission_peak_if_radiative_eV": 1.03, "emission_width_at_300_K_eV": 0.58}}, "ground_state": {"method": "r²SCAN", "program": "our DFT code", "energy_above_hull_meV_per_atom": 1, "magnetic_order": "none"}, "notes_on_the_results": {"notes": ["Charges from +2 to 0 were calculated, in a supercell of 160 atoms whose images lie 12.0 Å apart. There, at one mean-value k-point, away from Γ, VASP relaxed six defect structures with PBEsol, and then, with r²SCAN, the best at each charge that the defect held. A relaxation stops, often at its first step in the second functional, once it is predicted to gain under 4 meV more in the first or 8 meV in the second, and that gain is counted. One that runs out of steps may have up to 50 meV left. The size correction (after Kumagai and Oba) uses a static permittivity of 8 to 22 by axis. Of three sites it is on the one that is lowest at a charge of +2, by 0.03 and 0.52 eV in PBEsol. Its other charges were started only there, and on another site its levels may differ. Of the 14 sites that O has, only three were calculated.", "Aligned by the mean electrostatic potential, HSE06's valence-band top lies 0.57 eV below r²SCAN's, and its conduction-band bottom 0.41 eV above r²SCAN's, whose gap is 2.44 eV with the supercell's settings. These values leave out spin–orbit coupling, which narrows the ground state's gap by 0.06 eV. Unless it is said below, a deep level stays put while those edges move, so its depth changes by that edge's shift.", "The level (+1/0) isn't given: a further electron may well be held like the one before it, but this method can't show how deeply. It isn't known whether the defect can turn negative.", "At a charge of +2, its nearest Cr (at first 1.57 Å away) moves about 0.85 Å outwards. At a charge of +1, with one unpaired electron and 77% of the atoms' spin on two Cr, its nearest Cr (at first 1.57 Å away) moves about 0.8 Å outwards.", "By these energies the crystal can't form from O₂ at 1000 K and 1 bar (−1.10 eV for O), so the growth that needs the least of that gas is taken, whether or not it is the best.", "At a charge of +1 the defect can capture a hole from the valence-band top, which frees 1.72 eV. The atoms then move, by 3.0 amu^½ Å in mass-weighted distance, and give 0.69 eV to phonons, so the emission peaks at 1.03 eV. Of that relaxation, 0.24 eV is the correction for the cell's size, mostly for the ions' polarisation beyond it. The motion and its forces are only those within the cell. By the forces that set off that motion, the phonons' mean energy is 79 meV, and so the Huang–Rhys factor is 8.7. That makes the band 0.55 eV wide at half its height in the cold, and 0.58 eV at 300 K. The two states' parabolas cross 0.38 eV up, which is the classical barrier to capture without light. Any error in HSE06's gap passes into these energies. Stiff modes rule the phonons' mean energy, and far softer ones the atoms' motion, so that Huang–Rhys factor can't be trusted. The hole is taken from its band's edge, though by this method it first traps itself in this crystal, by 0.52 eV, which would lower the zero-phonon line by as much. In our tests in GaN, this method's emission peaks were 0.15 to 0.9 eV too low.", "These further numbers aren't settled. By r²SCAN's own states, at +2, +1 and 0, (+1/0) lies 0.20 eV inside the conduction band. A carrier in a wide orbital is counted from its band edge there, and moves with it from r²SCAN to HSE06. The energy of so spread an electron depends on the cell. At its one k-point, the perfect crystal's lowest empty level lies 0.00 eV above the conduction-band bottom.", "These numbers aren't settled, and are only for information. With the Fermi level at the valence-band top, the formation energy came out at 2.51 eV or less at a charge of 0. A bound isn't a run's energy, but that of the next charge with a weakly bound carrier added.", "With the Fermi level less than 1.24 eV above the valence-band top its energy is below zero, so it would form until it had pushed the Fermi level back.", "The remaining notes are on the crystal's structure and ground state.", "Without spin–orbit coupling, a wide gap in r²SCAN of an oxide of Bi is typically within about 10% of the measured edge of absorption."]}, "run_times": {"this_property": ["Our DFT code, r²SCAN single point (80 atoms, 8 k-points): 13 s on 16 vCPUs (AMD EPYC).", "Our DFT code, HSE06 single point with band energies (80 atoms, 4 k-points, bands at 3 k-points): 6.7 min on 32 vCPUs (AMD EPYC).", "Our DFT code, r²SCAN single point with band energies (80 atoms, 16 k-points, bands at 4 k-points): 65 s on 16 vCPUs (Intel Xeon).", "Our DFT code, r²SCAN DFPT Γ-point phonons, permittivity and Born charges with their ground state (80 atoms, 18 k-points, further k-points of its own for the field's response): 21 min on 16 vCPUs (AMD EPYC).", "pydefect, finite-size charge corrections, 9 runs: 2 to 4 s each on 4 vCPUs (AMD EPYC), summing to 26 s.", "Its runs, timed or not, include those on the perfect crystal, and any on an element, but not those behind its hull of competing phases."]}}